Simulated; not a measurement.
{"formula": "C10H14Cu2N4O8", "space_group": "P-1", "property": "refractive index and optical absorption", "method": {"name": "r²SCAN+rVV10 by independent particles, moved to HSE06's gap, without excitons, local fields, phonons or spin–orbit coupling", "program": "dft", "known_error": "We have no test on magnets, and in our tests on 54 other crystals with direct gaps over 1.2 eV, it missed the refractive index measured below the gap by 3% on average."}, "notes": ["The onsets share the error of HSE06's gap. In our tests on nine magnetic oxides of copper, HSE06's gap was always wider than the measured one, by 1.4 eV on average.", "Coordinates of k are in the reciprocal axes of the conventional cell.", "The remaining notes are on the crystal's structure and ground state.", "r²SCAN binds monovalent Cu in oxides too weakly against divalent Cu and the metal, by about 0.1 eV for each Cu atom in our test against measurement. So it makes Cu₂O unstable against CuO and Cu, though the real one is stable.", "Without a U, the gap in r²SCAN+rVV10 of a compound with moments on an open d shell can be several times too narrow.", "r²SCAN+rVV10 can choose the wrong magnetic order, or give one to a crystal that really has none."], "caution": "Some of these results are doubtful; see the notes after them.", "structure": {"cell": {"a": 6.816, "b": 10.315, "c": 10.348, "alpha": 105.72, "beta": 96.19, "gamma": 100.6}, "sites": [["Cu", "1a", 0, 0, 0], ["Cu", "1g", 0, 0.5, 0.5], ["Cu", "2i", 0.0674, 0.3179, 0.1863], ["C", "2i", 0.1509, 0.7264, 0.3828], ["C", "2i", 0.1669, 0.6124, 0.1761], ["C", "2i", 0.2103, 0.2348, 0.9233], ["C", "2i", 0.2188, 0.025, 0.6553], ["C", "2i", 0.2806, 0.2772, 0.8055], ["C", "2i", 0.2802, 0.1785, 0.6814], ["C", "2i", 0.3432, 0.4173, 0.8169], ["C", "2i", 0.3441, 0.2218, 0.5733], ["C", "2i", 0.4016, 0.4598, 0.7078], ["C", "2i", 0.4018, 0.3613, 0.5855], ["O", "2i", 0.0079, 0.6662, 0.6378], ["O", "2i", 0.034, 0.9671, 0.6379], ["O", "2i", 0.102, 0.1332, 0.1694], ["O", "2i", 0.1845, 0.1078, 0.9143], ["O", "2i", 0.1772, 0.3287, 0.0202], ["O", "2i", 0.2498, 0.734, 0.9404], ["O", "2i", 0.3604, 0.9621, 0.6408], ["O", "2i", 0.4895, 0.7903, 0.7702], ["N", "2i", 0.0974, 0.5944, 0.3702], ["N", "2i", 0.1086, 0.5225, 0.2404], ["N", "2i", 0.1953, 0.7412, 0.2628], ["N", "2i", 0.2487, 0.865, 0.2301], ["H", "2i", 0.0397, 0.0998, 0.239], ["H", "2i", 0.0124, 0.7508, 0.6133], ["H", "2i", 0.1662, 0.8117, 0.4737], ["H", "2i", 0.1498, 0.924, 0.2682], ["H", "2i", 0.1892, 0.5911, 0.0715], ["H", "2i", 0.2714, 0.8034, 0.0287], ["H", "2i", 0.351, 0.765, 0.8866], ["H", "2i", 0.3455, 0.494, 0.9124], ["H", "2i", 0.3474, 0.1449, 0.479], ["H", "2i", 0.3926, 0.9161, 0.2818], ["H", "2i", 0.3645, 0.1695, 0.2051], ["H", "2i", 0.4459, 0.5694, 0.7189], ["H", "2i", 0.4476, 0.3912, 0.4986], ["H", "2i", 0.4299, 0.8462, 0.7211]], "relaxed_in": "r²SCAN+rVV10", "starting_structure": "a measured one from the Crystallography Open Database"}, "values": {"refractive_index_at_long_wavelengths": 1.71, "electronic_permittivity": 2.94, "refractive_index_at_589_nm": 1.75, "refractive_index_at_589_nm_by_polarisation": {"at 25° from a": 1.55, "at 35° from b": 1.83, "at 46° from c": 1.85}, "birefringence_at_long_wavelengths": 0.269, "birefringence_at_589_nm": 0.301, "abbe_number": 32, "onset_of_direct_absorption_at_1_per_μm_eV": 4.13, "onset_above_band_gap_eV": 0.04, "onset_of_direct_absorption_at_10_per_μm_eV": 4.14, "direct_absorption_at_589_nm_per_μm": 0, "efficiency_of_an_ideal_solar_cell_0.5_μm_thick_by_direct_absorption_percent": 0.0}, "ground_state": {"method": "r²SCAN+rVV10", "program": "dft", "energy_above_hull_meV_per_atom": 220, "magnetic_order": "ferrimagnetic", "kind_of_order_is_decided_in_this_method": false}, "notes_on_the_results": {"notes": ["Every transition is moved up by 2.26 eV, which makes the least direct gap 4.13 eV, as in HSE06. The band gap in HSE06 is 4.09 eV, and without a phonon or the flip of a spin nothing is absorbed between the two.", "The transition across r²SCAN+rVV10's least direct gap, at the zone-boundary point k = (0, 0, 0.5), is weak: its Kane energy 2|p|²/m is 0.20 eV, as a mean over polarisations. The first transition at that point whose mean Kane energy is 1 eV or more lies 2.37 eV higher. But absorption is strong just above that gap, so the transition across the least direct gap doesn't describe the edge.", "Some polarisation reaches 1 per μm at 4.13 eV, and at 5.48 eV all of them do, a spread of 1.35 eV. The first polarisation lies at 49° from c and the last at 22° from a, 85° apart.", "Up to 11 eV, the mean ε₂, smoothed by 0.1 eV, has 5 peaks, of which the lowest in energy and the most prominent are 1.0 at 4.4 eV, 0.52 at 5.4 eV, 2.8 at 7.4 eV and 2.3 at 9.0 eV.", "The shift exceeds the gap that it corrects, so the strength of the absorption near the edge is uncertain. Where that absorption is strong, the index is uncertain too, even at long wavelengths. In a magnet one shift for all transitions is crude, and those within an ion's own shell, which colour many such crystals, are missing. Local fields would lower the index and the absorption most for light polarised perpendicular to its chains.", "The remaining notes are on the crystal's structure and ground state.", "Its volume ends 7% smaller than in the measured structure from which it began. The calculation leaves out thermal and zero-point expansion.", "The magnetic order is undecided, since the lowest states are too close to rank with confidence."]}, "run_times": {"this_property": ["HSE06 single point with band energies (76 atoms, 12 k-points, bands at 8 k-points, spin-polarised): 78 s on 32 vCPUs (AMD EPYC).", "r²SCAN+rVV10 single point with independent-particle optics (76 atoms, 72 k-points, 333 bands, k·p interpolation between the k-points, spin-polarised): 4.2 min on 16 vCPUs (AMD EPYC).", "r²SCAN+rVV10 single point with independent-particle optics (76 atoms, 72 k-points, 1 k-point for the optics, 96 empty bands, spin-polarised): 4.8 min on 16 vCPUs (AMD EPYC).", "Together these used 3.1 vCPU-hours."]}}